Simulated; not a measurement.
{"formula": "K2NaMnO4", "space_group": "Fddd", "property": "refractive index and optical absorption", "method": {"name": "r²SCAN+U by independent particles, moved to HSE06's gap, without excitons, local fields, phonons or spin–orbit coupling", "program": "dft", "known_error": "We have no test on magnets, and in our tests on 54 other crystals with direct gaps over 1.2 eV, it missed the refractive index measured below the gap by 3% on average."}, "notes": ["In a magnet one shift for all transitions is crude, and those within an ion's own shell, which colour many such crystals, are missing.", "The onsets share the error of HSE06's gap. In our tests on 44 magnetic insulators of 3d metals, HSE06 missed the measured gap, mostly an edge of absorption, by 0.7 eV on average, and was usually too wide.", "Coordinates of k are in the reciprocal axes of the conventional cell.", "The remaining notes are on the crystal's structure and ground state.", "In our tests on oxides, the gap in r²SCAN with a U missed measured ones by 0.5 eV on average, and was about as often too wide as too narrow.", "r²SCAN+U can choose the wrong magnetic order, or give one to a crystal that really has none."], "caution": "The crystal's structure or ground state is in some doubt; see the notes after the results.", "values": {"refractive_index_at_long_wavelengths": 1.77, "electronic_permittivity": 3.14, "refractive_index_at_589_nm": 1.82, "refractive_index_at_589_nm_by_polarisation": {"along a": 1.81, "along b": 1.83, "along c": 1.81}, "birefringence_at_long_wavelengths": 0.017, "birefringence_at_589_nm": 0.019, "abbe_number": 22, "onset_of_direct_absorption_at_1_per_μm_eV": 3.87, "onset_above_band_gap_eV": 0.02, "onset_of_direct_absorption_at_10_per_μm_eV": 3.91, "direct_absorption_at_589_nm_per_μm": 0, "efficiency_of_an_ideal_solar_cell_0.5_μm_thick_by_direct_absorption_percent": 0.1}, "structure": {"origin_choice": 2, "cell": {"a": 10.355, "b": 11.293, "c": 17.022}, "sites": [["K", "16e", 0.3052, 0.125, 0.125], ["K", "16g", 0.125, 0.125, 0.5148], ["Na", "16g", 0.125, 0.125, 0.283], ["Mn", "16f", 0.125, 0.3819, 0.125], ["O", "32h", 0.0066, 0.03, 0.3811], ["O", "32h", 0.1157, 0.2947, 0.2058]], "relaxed_in": "r²SCAN+U (U = 1.7 eV on Mn)", "starting_structure": "a calculated one from the Materials Project"}, "ground_state": {"method": "r²SCAN+U", "program": "dft", "energy_above_hull_meV_per_atom": 0, "magnetic_order": "antiferromagnetic", "kind_of_order_is_decided_in_this_method": false}, "notes_on_the_results": {"notes": ["Every transition is moved up by 1.44 eV, which makes the least direct gap 3.87 eV, as in HSE06. That is also its band gap, to within 0.02 eV.", "The transition across r²SCAN+U's least direct gap, at the zone-boundary point k = (0, 1, 0), is weak: its Kane energy 2|p|²/m is 0.04 eV, as a mean over polarisations (0.00 along a, 0.11 along b and 0.00 along c). That is summed over the 2 transitions within about 0.03 eV of the lowest. The first transition at that point whose mean Kane energy is 1 eV or more lies 2.51 eV higher. But absorption is strong just above that gap, so the transition across the least direct gap doesn't describe the edge.", "The polarisations' onsets lie close together: their spread, from where one reaches 1 per μm to where all do, is 0.01 eV.", "Up to 11 eV, the mean ε₂, smoothed, has peaks of 2.0 at 4.0 eV, 3.2 at 6.0 eV, 5.8 at 7.6 eV and 5.4 at 8.6 eV.", "The remaining notes are on the crystal's structure and ground state.", "The magnetic order is undecided, since the lowest states are too close to rank with confidence.", "The gap depends on the order: in r²SCAN+U and on the same k-points, another state, with a net moment of 2.0 μB per formula unit, has a gap that is 0.32 eV narrower."]}, "run_times": {"this_property": ["HSE06 single point with band energies (32 atoms, 16 k-points, bands at 1 k-point, spin-polarised): 1.7 min on 16 vCPUs (Intel Xeon).", "r²SCAN+U single point with independent-particle optics, 2 runs (32 atoms, 96 k-points, spin-polarised): 86 s (1 k-point for the optics, 67 empty bands) and 48 min (123 empty bands) on 16 vCPUs (AMD EPYC).", "Together these used 14 vCPU-hours."]}}